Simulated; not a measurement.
{"formula": "K2Ga2Sb2O7", "space_group": "P-3m1", "property": "electric field gradients and quadrupole couplings", "method": {"name": "r²SCAN", "program": "dft", "known_error": "In our tests on 74 crystals, 83 quadrupole couplings of various elements lay typically 10% from the measured ones, and within 25% four times in five, though small ones can be far off."}, "notes": ["The gradients are for atoms at rest. Vzz is the tensor's principal value of largest size. A coupling is the size of eQVzz/h, for the isotope's tabulated quadrupole moment Q (Stone, IAEA, INDC(NDS)-0833, 2021). A site's number counts its element's sites in the structure's order.", "Spin–orbit coupling is left out, which can move the gradients at and beside Sb. In our tests it moved some heavy elements' by next to nothing, and Bi's in Bi₂Se₃ by over half.", "The remaining notes are on the crystal's structure and ground state.", "The gap in r²SCAN is typically 20 to 30% too narrow, by our tests."], "structure": {"cell": {"a": 5.744, "c": 8.241}, "sites": [["K", "2d", "1/3", "2/3", 0.4097], ["Ga", "2c", 0, 0, 0.2169], ["Sb", "2d", "1/3", "2/3", 0.8365], ["O", "1a", 0, 0, 0], ["O", "6i", 0.1725, 0.8275, 0.7011]], "relaxed_in": "r²SCAN", "starting_structure": "a calculated one, made by putting other elements into a structure from the Materials Project or the Crystallography Open Database and relaxing it with the learned potential PET-OMat"}, "values": {"sites": {"K": {"Vzz_1e21_V_per_m2": 0.91, "asymmetry": 0.0, "isotope": "39K", "quadrupole_coupling_size_MHz": 1.32, "highest_NQR_line_MHz": 0.661}, "Ga": {"Vzz_1e21_V_per_m2": -1.0, "asymmetry": 0.0, "isotope": "69Ga", "quadrupole_coupling_size_MHz": 4.12, "highest_NQR_line_MHz": 2.06}, "Sb": {"Vzz_1e21_V_per_m2": -34.1, "asymmetry": 0.0, "Vzz_axis": "along c", "isotope": "121Sb", "quadrupole_coupling_size_MHz": 448, "highest_NQR_line_MHz": 134}, "O1": {"Vzz_1e21_V_per_m2": 10.3, "asymmetry": 0.0, "isotope": "17O", "quadrupole_coupling_size_MHz": 6.36, "highest_NQR_line_MHz": 1.91}, "O2": {"Vzz_1e21_V_per_m2": 7.82, "asymmetry": 0.57, "isotope": "17O", "quadrupole_coupling_size_MHz": 4.84, "highest_NQR_line_MHz": 1.38}}}, "ground_state": {"method": "r²SCAN", "program": "dft", "energy_above_hull_meV_per_atom": 0, "magnetic_order": "none"}, "notes_on_the_results": {"notes": ["By Löwdin's projections, Sb's p orbital along the axis of Vzz holds 0.92 electrons, and the two across it 0.54 each on average. These counts move charge from anions to cations, so they compare only between sites with like neighbours, and to about 0.03 electron. In our tests such counts followed large changes of a gradient, but not always those of about 10%."]}, "run_times": {"this_property": ["r²SCAN single point with electric field gradients (13 atoms, 240 k-points): 18 s on 4 vCPUs (Intel Xeon).", "r²SCAN single point (13 atoms, 240 k-points): 26 s on 4 vCPUs (Intel Xeon).", "Together these used 2.9 vCPU-minutes."]}}